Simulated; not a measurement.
{"formula": "BaFePuO6", "space_group": "P-31c", "property": "refractive index and optical absorption", "method": {"name": "r²SCAN+U by independent particles, moved to HSE06's gap, without excitons, local fields, phonons or spin–orbit coupling", "program": "dft", "known_error": "We have no test on magnets, and in our tests on 54 other crystals with direct gaps over 1.2 eV, it missed the refractive index measured below the gap by 3% on average."}, "notes": ["In a magnet one shift for all transitions is crude, and those within an ion's own shell, which colour many such crystals, are missing. With Pu, spin–orbit coupling could lower the edge by anything from almost nothing to about 1.2 eV, and no value from this spectrum is corrected for that. If p, d or f levels of Pu form a band edge, spin–orbit coupling mixes them, which can brighten a weak or forbidden transition, though not one that parity forbids. r²SCAN+U misplaces the f levels of Pu, so the transitions from or to them are unreliable.", "Spin–orbit coupling, which is left out, splits a partly filled f shell, and may change the gap and this spectrum markedly.", "The onsets share the error of HSE06's gap. We have no test on such magnets, and in our tests on four magnetic dioxides of actinides HSE06 missed the measured gap by 0.3 eV on average.", "The remaining notes are on the crystal's structure and ground state.", "A partly filled 5f shell has several states in r²SCAN, and a calculation can end in one that is up to 0.1 eV per atom above the lowest, with another gap and another ranking of the magnetic orders.", "r²SCAN puts the filled 5f levels of plutonium too high and the empty ones too low, so the real gap may be much wider than r²SCAN's, as it was by 1.5 to 2 eV in our tests of three dioxides.", "With spin–orbit coupling a gap in r²SCAN+U is usually too narrow, so it needn't be nearer the real one than the gap without.", "r²SCAN+U can choose the wrong magnetic order, or give one to a crystal that really has none."], "caution": "The crystal's structure or ground state is in some doubt; see the notes after the results.", "structure": {"cell": {"a": 5.36, "c": 11.553}, "sites": [["Ba", "2b", 0, 0, 0], ["Fe", "2c", "1/3", "2/3", 0.25], ["Pu", "2d", "2/3", "1/3", 0.25], ["O", "12i", 0.0044, 0.3775, 0.6544]], "relaxed_in": "r²SCAN+U (U = 2.5 eV on Fe)", "starting_structure": "a calculated one from the Alexandria database"}, "values": {"refractive_index_at_long_wavelengths": 2.17, "electronic_permittivity": 4.72, "refractive_index_at_589_nm": 2.33, "refractive_index_at_589_nm_by_polarisation": {"across c": 2.42, "along c": 2.14}, "birefringence_at_long_wavelengths": 0.196, "birefringence_at_589_nm": 0.28, "abbe_number": 6.3, "onset_of_direct_absorption_at_1_per_μm_eV": 2.78, "onset_above_band_gap_eV": 0.06, "onset_of_direct_absorption_at_10_per_μm_eV": 2.82, "direct_absorption_at_589_nm_per_μm": 0, "efficiency_of_an_ideal_solar_cell_0.5_μm_thick_by_direct_absorption_percent": 7.2}, "ground_state": {"method": "r²SCAN+U", "program": "dft", "energy_above_hull_meV_per_atom": 80, "magnetic_order": "ferromagnetic", "kind_of_order_is_decided_in_this_method": false}, "notes_on_the_results": {"notes": ["Every transition is moved up by 1.11 eV, which makes the least direct gap 2.78 eV, as in HSE06. The band gap in HSE06 is 2.72 eV, and without phonons nothing is absorbed between the two.", "The transition across r²SCAN+U's least direct gap, at M, is weak: its Kane energy 2|p|²/m is 0.17 eV, as a mean over polarisations (0.18 across c and 0.14 along c). That is summed over the 4 transitions within about 0.03 eV of the lowest. The first transition at that point whose mean Kane energy is 1 eV or more lies 2.61 eV higher. But absorption is strong just above that gap, so the transition across the least direct gap doesn't describe the edge.", "Up to 10 eV, the mean ε₂, smoothed by 0.1 eV, has 6 peaks, of which the lowest in energy and the most prominent are 3.0 at 3.0 eV, 2.8 at 3.7 eV, 3.9 at 4.3 eV and 6.0 at 6.3 eV.", "Sunlight (AM1.5G) offers 3.8 mA/cm² above the band gap of 2.72 eV, of which a film 500 nm thick on a mirror, with no reflection at its front, absorbs 3.3 by direct transitions. With only the radiative loss of a perfect absorber with that gap, a film's efficiency would be 7.2%.", "The remaining notes are on the crystal's structure and ground state.", "The ground state's moments on plutonium are the spins alone, without the orbital moments that spin–orbit coupling brings. The real moments on plutonium, and their order, may be quite different, or they may vanish.", "The magnetic order is undecided, since the lowest states are too close to rank with confidence.", "The gap depends on the order: in r²SCAN+U and on the same k-points, another state, with opposed spins and no net moment, has a gap that is 0.07 eV wider."]}, "run_times": {"this_property": ["HSE06 single point, 2 runs (18 atoms, 32 k-points, spin-polarised): 2.0 to 3.1 min each on 16 vCPUs (Intel Xeon).", "PBEsol+U single point, 2 runs (18 atoms, 12 k-points, spin-polarised): 14 to 15 s each on 4 vCPUs (Intel Xeon).", "PBEsol+U search for the lowest filling of the orbitals (18 atoms, 12 k-points, spin-polarised, light settings): 2.5 min on 4 vCPUs (Intel Xeon).", "r²SCAN+U single point with independent-particle optics, 2 runs (18 atoms, 196 k-points, spin-polarised): 44 s (1 k-point for the optics, 71 empty bands) and 15 min (104 empty bands, k·p interpolation between the k-points) on 16 vCPUs (Intel Xeon).", "Together these used 5.7 vCPU-hours."]}}